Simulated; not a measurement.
{"series": "A metal's adatom takes a ligand from the terrace and desorbs (the metal and its face: W on W(110); the element that it takes: F; the atoms of that element that it already has: 0; the atoms of that element on the cell's terrace: 1)", "what_changes": "its other ligands, which are O atoms", "about": "These values are gathered from the members' own records, and the series may have further members that aren't given here. A pair of members is compared in the methods that have both. The methods disagree on it if two put it in opposite orders, each by more than any stated margin, and it's otherwise too close to tell if one is within that margin. Signs are counted likewise. A percentage is null where the mean size is within the margin. Agreement between methods doesn't show that they're right.", "quantities": [{"quantity": "the barrier to the ligand's uptake, from the lowest earlier minimum, in eV", "methods_and_checks": ["Plane-wave PAW DFT on slabs in the DFT code, with no zero-point terms. A learned potential proposed the structures, r²SCAN+rVV10 converged them, and any other method is a single point on those. This sort of step hasn't been checked against measurements. In a related check of 14 measured bonds of H, O, Cl and I atoms to metals, r²SCAN+rVV10 overbound by a mean 12% (28% in the four with a halogen), where RPBE erred by 5%. RPBE has no dispersion term, so can put a state that dispersion binds, as it does a large adsorbed molecule, far too high. The methods' agreement is therefore also counted without it. Each member's path starts from just one arrangement. So a difference of several tenths of an eV, or as much as a barrier itself, may only reflect the side from which the ligand comes, or a missed path."], "members": [{"member": "0", "note": "Its own record lists a doubt. The barrier's saddle is that of the approach across the terrace, with the new bond's atoms still 3.2 Å apart. The barrier counts from before a move of 2.4 Å to the path's start, whose own saddle wasn't located. Its path ends 0.76 eV above the lowest adsorbed product found. ", "r²SCAN+rVV10": 0.4, "rev-vdW-DF2": 0.33, "RPBE": 0.24}, {"member": "1", "note": "Its own record lists a doubt. The barrier's saddle is that of the approach across the terrace, with the new bond's atoms still 3.1 Å apart. The barrier counts from before a move of 5.3 Å to the path's start, whose own saddle wasn't located. ", "r²SCAN+rVV10": 0.3, "rev-vdW-DF2": 0.22, "RPBE": 0.14}, {"member": "2", "note": "Its own record lists a doubt. One of its adsorbed product's ligands still sits in a hollow of the terrace. The barrier counts from before a move of 1.7 Å to the path's start, whose own saddle wasn't located. ", "r²SCAN+rVV10": 0.91, "rev-vdW-DF2": 0.85, "RPBE": 0.96}], "agreement": {"margin": 0.03, "all methods but RPBE": {"on_each_member's_sign": {"agree": 3, "disagree": 0}, "on_each_pair's_order": {"agree": 3, "disagree": 0}}, "all methods": {"on_each_member's_sign": {"agree": 3, "disagree": 0}, "on_each_pair's_order": {"agree": 3, "disagree": 0}}, "rev-vdW-DF2 against r²SCAN+rVV10": {"on_each_member's_sign": {"agree": 3, "disagree": 0}, "on_each_pair's_order": {"agree": 3, "disagree": 0}, "mean_difference": -0.07, "mean_absolute_difference_as_percent_of_the_mean_size": 13.0, "mean_absolute_difference_in_changes_between_members_as_percent_of_their_mean_size": 3.3}, "RPBE against r²SCAN+rVV10": {"on_each_member's_sign": {"agree": 3, "disagree": 0}, "on_each_pair's_order": {"agree": 3, "disagree": 0}, "mean_difference": -0.09, "mean_absolute_difference_as_percent_of_the_mean_size": 23.0, "mean_absolute_difference_in_changes_between_members_as_percent_of_their_mean_size": 34.4}}}, {"quantity": "the reaction energy of the ligand's uptake, to the lowest adsorbed product found, in eV", "methods_and_checks": ["Plane-wave PAW DFT on slabs in the DFT code, with no zero-point terms. A learned potential proposed the structures, r²SCAN+rVV10 converged them, and any other method is a single point on those. This sort of step hasn't been checked against measurements. In a related check of 14 measured bonds of H, O, Cl and I atoms to metals, r²SCAN+rVV10 overbound by a mean 12% (28% in the four with a halogen), where RPBE erred by 5%. RPBE has no dispersion term, so can put a state that dispersion binds, as it does a large adsorbed molecule, far too high. The methods' agreement is therefore also counted without it."], "members": [{"member": "0", "note": "Its own record lists a doubt.", "r²SCAN+rVV10": -0.67, "rev-vdW-DF2": -0.63, "RPBE": -0.89}, {"member": "1", "note": "Its own record lists a doubt.", "r²SCAN+rVV10": -1.03, "rev-vdW-DF2": -1.03, "RPBE": -1.27}, {"member": "2", "note": "Its own record lists a doubt. One of its adsorbed product's ligands still sits in a hollow of the terrace.", "r²SCAN+rVV10": -0.16, "rev-vdW-DF2": -0.15, "RPBE": -0.2}], "agreement": {"margin": 0.03, "all methods but RPBE": {"on_each_member's_sign": {"agree": 3, "disagree": 0}, "on_each_pair's_order": {"agree": 3, "disagree": 0}}, "all methods": {"on_each_member's_sign": {"agree": 3, "disagree": 0}, "on_each_pair's_order": {"agree": 3, "disagree": 0}}, "rev-vdW-DF2 against r²SCAN+rVV10": {"on_each_member's_sign": {"agree": 3, "disagree": 0}, "on_each_pair's_order": {"agree": 3, "disagree": 0}, "mean_difference": 0.0167, "mean_absolute_difference_as_percent_of_the_mean_size": 2.7, "mean_absolute_difference_in_changes_between_members_as_percent_of_their_mean_size": 4.6}, "RPBE against r²SCAN+rVV10": {"on_each_member's_sign": {"agree": 3, "disagree": 0}, "on_each_pair's_order": {"agree": 3, "disagree": 0}, "mean_difference": -0.167, "mean_absolute_difference_as_percent_of_the_mean_size": 26.9, "mean_absolute_difference_in_changes_between_members_as_percent_of_their_mean_size": 23.0}}}, {"quantity": "the desorption energy of the lowest adsorbed product found, in eV", "methods_and_checks": ["Plane-wave PAW DFT on slabs in the DFT code, with no zero-point terms. A learned potential proposed the structures, r²SCAN+rVV10 converged them, and any other method is a single point on those. This sort of step hasn't been checked against measurements. In a related check of 14 measured bonds of H, O, Cl and I atoms to metals, r²SCAN+rVV10 overbound by a mean 12% (28% in the four with a halogen), where RPBE erred by 5%. RPBE has no dispersion term, so can put a state that dispersion binds, as it does a large adsorbed molecule, far too high. The methods' agreement is therefore also counted without it."], "members": [{"member": "0", "note": "Its own record lists a doubt.", "r²SCAN+rVV10": 7.23, "rev-vdW-DF2": 7.46, "RPBE": 6.53}, {"member": "1", "note": "Its own record lists a doubt.", "r²SCAN+rVV10": 6.48, "rev-vdW-DF2": 6.35, "RPBE": 5.3}, {"member": "2", "note": "Its own record lists a doubt. One of its adsorbed product's ligands still sits in a hollow of the terrace.", "r²SCAN+rVV10": 5.64, "rev-vdW-DF2": 5.18, "RPBE": 3.85}], "agreement": {"margin": 0.03, "all methods but RPBE": {"on_each_member's_sign": {"agree": 3, "disagree": 0}, "on_each_pair's_order": {"agree": 3, "disagree": 0}}, "all methods": {"on_each_member's_sign": {"agree": 3, "disagree": 0}, "on_each_pair's_order": {"agree": 3, "disagree": 0}}, "rev-vdW-DF2 against r²SCAN+rVV10": {"on_each_member's_sign": {"agree": 3, "disagree": 0}, "on_each_pair's_order": {"agree": 3, "disagree": 0}, "mean_difference": -0.12, "mean_absolute_difference_as_percent_of_the_mean_size": 4.2, "mean_absolute_difference_in_changes_between_members_as_percent_of_their_mean_size": 43.4}, "RPBE against r²SCAN+rVV10": {"on_each_member's_sign": {"agree": 3, "disagree": 0}, "on_each_pair's_order": {"agree": 3, "disagree": 0}, "mean_difference": -1.22, "mean_absolute_difference_as_percent_of_the_mean_size": 19.0, "mean_absolute_difference_in_changes_between_members_as_percent_of_their_mean_size": 68.6}}}, {"quantity": "the reaction energy, to the product in the gas, in eV", "methods_and_checks": ["Plane-wave PAW DFT on slabs in the DFT code, with no zero-point terms. A learned potential proposed the structures, r²SCAN+rVV10 converged them, and any other method is a single point on those. This sort of step hasn't been checked against measurements. In a related check of 14 measured bonds of H, O, Cl and I atoms to metals, r²SCAN+rVV10 overbound by a mean 12% (28% in the four with a halogen), where RPBE erred by 5%. RPBE has no dispersion term, so can put a state that dispersion binds, as it does a large adsorbed molecule, far too high. The methods' agreement is therefore also counted without it."], "members": [{"member": "0", "note": "Its own record lists a doubt.", "r²SCAN+rVV10": 6.56, "rev-vdW-DF2": 6.83, "RPBE": 5.63}, {"member": "1", "note": "Its own record lists a doubt.", "r²SCAN+rVV10": 5.45, "rev-vdW-DF2": 5.33, "RPBE": 4.03}, {"member": "2", "note": "Its own record lists a doubt. One of its adsorbed product's ligands still sits in a hollow of the terrace.", "r²SCAN+rVV10": 5.48, "rev-vdW-DF2": 5.03, "RPBE": 3.64}], "agreement": {"margin": 0.03, "all methods but RPBE": {"on_each_member's_sign": {"agree": 3, "disagree": 0}, "on_each_pair's_order": {"agree": 2, "disagree": 0, "too_close_to_tell": 1}}, "all methods": {"on_each_member's_sign": {"agree": 3, "disagree": 0}, "on_each_pair's_order": {"agree": 2, "disagree": 0, "too_close_to_tell": 1}}, "rev-vdW-DF2 against r²SCAN+rVV10": {"on_each_member's_sign": {"agree": 3, "disagree": 0}, "on_each_pair's_order": {"agree": 2, "disagree": 0, "too_close_to_tell": 1}, "mean_difference": -0.1, "mean_absolute_difference_as_percent_of_the_mean_size": 4.8, "mean_absolute_difference_in_changes_between_members_as_percent_of_their_mean_size": 64.9}, "RPBE against r²SCAN+rVV10": {"on_each_member's_sign": {"agree": 3, "disagree": 0}, "on_each_pair's_order": {"agree": 2, "disagree": 0, "too_close_to_tell": 1}, "mean_difference": -1.4, "mean_absolute_difference_as_percent_of_the_mean_size": 24.0, "mean_absolute_difference_in_changes_between_members_as_percent_of_their_mean_size": 82.0}}}]}